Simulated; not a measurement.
{"formula": "CrP4", "space_group": "C2/c", "property": "relaxed structure and ground state", "method": {"name": "optB88-vdW", "program": "VASP 6.6.1", "in_general": "The crystal is relaxed with density functional theory in VASP, a plane-wave PAW code, using optB88-vdW, a nonlocal van der Waals functional, with spin. DFT starts from a learned potential's guess (PET-MAD or PET-OMat) where that lies near the starting structure, and from the starting structure too where the guess goes far. A few collinear magnetic orders are tried wherever a moment survives, and the relaxation keeps the starting symmetry unless such an order lowers it. All this is at 0 K, for perfectly ordered crystals, without zero-point energy, spin–orbit coupling or a Hubbard U. VASP gives the energies, forces and stresses, and our own optimiser moves the atoms and the cell, with the stress corrected for the finite cutoff."}, "values": {"volume_Å3_per_atom": 15.23, "density_g_per_cm3": 3.84, "formation_energy_eV_per_atom": -0.295, "band_gap_eV": 0.0, "magnetic_order": "none"}, "structure": {"cell": {"a": 5.227, "b": 10.793, "c": 5.764, "beta": 110.51}, "sites": [["Cr", "4e", 0, 0.0607, 0.25], ["P", "8f", 0.2266, 0.2807, 0.8093], ["P", "8f", 0.2279, 0.4118, 0.3238]], "relaxed_in": "optB88-vdW", "starting_structure": "a calculated one from the Materials Project", "before_relaxation": {"space_group": "C2/c", "cell": {"a": 5.174, "b": 10.696, "c": 5.725, "beta": 110.62}, "sites": [["Cr", "4e", 0, 0.061, 0.25], ["P", "8f", 0.2263, 0.2801, 0.8097], ["P", "8f", 0.2274, 0.4114, 0.3226]]}}, "notes_on_the_results": {"notes": ["Relaxed CrP₄: space group C2/c, 10 atoms in the primitive cell, 15.23 Å³ per atom, 3.84 g/cm³", "Neighbours: Cr has 6 P (2 at 2.28, 2 at 2.33 and 2 at 2.39 Å) [CrP₆ octahedron, angles 83 to 95°]. P1 has 3 P (1 at 2.22, 1 at 2.23 and 1 at 2.26 Å) and 1 Cr at 2.33 Å. P2 has 2 P at 2.23 and 2.26 Å and 2 Cr at 2.28 and 2.39 Å. The shortest Cr–Cr distance is 3.17 Å.", "Formation energy: −0.295 eV per atom, from antiferromagnetic bcc Cr (space group Im-3m) and black P (space group Cmce; measured enthalpies usually start from red P or else from white P, which lies higher).", "Magnetism: no moments. No lower state came from starting with parallel or opposed spins.", "Band gap (optB88-vdW): none, as the valence and conduction bands overlap, by at least 0.21 eV. The density of states at the Fermi level, averaged over about 0.1 eV, is 0.17 per eV per atom."]}, "run_times": {"this_calculation": ["VASP, optB88-vdW single point, 13 runs (10 atoms): from 43 s (160 k-points, light settings) to 8.1 min (192 k-points, spin-polarised, light settings) on 16 vCPUs, summing to 37 min.", "VASP, optB88-vdW single point, 10 runs (20 atoms, spin-polarised, light settings): from 3.2 min to 7.7 min (both of those: 80 k-points) on 32 vCPUs, summing to 47 min.", "The learned potential PET-OMat, finite-difference Hessian to precondition DFT's relaxation, 3 runs: from 9 s (10 atoms) to 11 s (20 atoms) on 4 vCPUs (AMD EPYC), summing to 29 s.", "VASP, optB88-vdW relaxation (10 atoms, 180 k-points, 5 steps): 5.3 min on 16 vCPUs (AMD EPYC).", "VASP, optB88-vdW relaxation, 2 runs (20 atoms, 60 k-points, spin-polarised, 8 steps): 27 to 31 min each on 32 vCPUs (Intel Xeon).", "VASP, optB88-vdW single point with band energies (10 atoms, 336 k-points, bands at 1,060 k-points): 9.1 min on 16 vCPUs (AMD EPYC).", "Together these used 70 vCPU-hours."]}}